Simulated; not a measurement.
{"material": "amorphous Al₇₆B₂₄ oxide", "family": "silicate glasses and oxynitrides", "design": {"base": "Al", "second": "B", "second_percent": 24, "third": null, "third_percent": 0, "fourth": null, "fourth_percent": 0, "nitrogen": 0}, "nominal_atomic_percent": {"Al": 30.4, "B": 9.6, "O": 60.0}, "method": "One cell of this glass, which learned potentials quenched from the melt and DFT then relaxed. One cell's values scatter about the glass's. Springs kept the hot anions from pairing. So fast a quench leaves more disorder than a real glass has, and the composition may really crystallise or unmix. VASP then calculated the cells in r²SCAN+rVV10 at one k-point, without spin. A cell counts as relaxed if no force is over 0.15 eV/Å. A learned potential proposes how the ions follow a strain or a field, and directions in which it slides are pinned. That can leave one cell's modulus a fifth too high. The moduli are Voigt's averages, an upper bound. Neighbours are counted within 1.32 times the cation's usual distance to its three nearest anions, and their means are over the cations. The mean bond length averages each kind of bond's median. The formation energy is from the elements' crystals and molecules, whose runs had their own cutoff and k-meshes, with no correction. The electrons' responses are plain r²SCAN's. The spectrum is of independent electrons on a finer mesh, with the empty bands raised by HSE06's shift. Tauc's line is fitted where α is 30,000 to 200,000 per cm, and no gap is given where it ends well below the cells' lowest transitions. The index is at 633 nm, from ε∞ in a finite field, with that spectrum's dispersion.", "check_against_measurements": {"summary": "Against measurements on dense films and bulk glasses of oxides and oxynitrides, this method's mean error, and its root-mean-square error in a change, were: density 1% low and 5% (45 cases); Young's modulus 18% low and 21% (29 cases); index 1% high and 3% (34 cases); dielectric constant κ 3% low and 37% (76 cases); Tauc gap 13% low and 23% (31 cases, and 1 with no value). Over amorphous materials of all sorts, they were 1% high and 2% for 50 bond lengths, and 1% high and 13% for 53 coordination numbers. No formation energy or thermal conductivity was compared.", "properties": {"density": {"bar": "met", "least_change_taken_as_resolved": "12%"}, "Young's modulus": {"bar": "missed, with an error in a change of 21% (23% among films), against a bar of 11% and 64% for predicting no change", "least_change_taken_as_resolved": "26%"}, "refractive index": {"bar": "missed, with an error in a change of 4.1% among films, against a bar of 3.5% and 19% for predicting no change", "least_change_taken_as_resolved": "7%"}, "dielectric constant κ": {"bar": "missed, with an error in a change of 37% (45% among films), against a bar of 15% and 90% for predicting no change", "least_change_taken_as_resolved": "57%"}, "Tauc gap": {"bar": "missed, with an error in a change of 23%, against a bar of 9% and 39% for predicting no change", "least_change_taken_as_resolved": "26%"}, "mean bond length": {"bar": "missed, with an error in a change of 2.7% among films, against a bar of 2% and 22% for predicting no change", "least_change_taken_as_resolved": "4%"}, "mean coordination number": {"bar": "missed, with an error in a change of 13% (15% among films), against a bar of 10% and 69% for predicting no change", "least_change_taken_as_resolved": "17%"}}}, "atoms_in_the_cell": {"Al": 31, "B": 9, "O": 60}, "density_g_per_cm3": 2.85, "youngs_modulus_gpa": 117.761, "mean_coordination": 4.225, "mean_bond_length_angstrom": 1.741, "formation_energy_ev_per_atom": -3.032, "static_dielectric_constant": 6.8, "refractive_index": 1.627, "tauc_gap_ev": 5.921, "bulk_modulus_gpa": 85.469, "shear_modulus_gpa": 46.349, "electronic_dielectric_constant": 2.611, "hse06_gap_between_levels_at_gamma_ev": 5.575, "failures": [], "structure_from_the_learned_potential": {"cubic_cell_side_angstrom": 10.349, "positions_angstrom": {"Al": [[3.459, 0.718, 5.228], [1.155, 5.389, 6.007], [5.521, 0.423, 1.826], [1.912, 0.327, 2.813], [4.185, 7.177, 1.154], [7.305, 2.964, 2.236], [7.951, 2.333, 5.315], [8.474, 6.496, 9.257], [0.923, 0.231, 6.938], [0.28, 2.516, 4.975], [7.428, 0.802, 10.296], [5.704, 7.745, 8.74], [2.801, 3.248, 4.168], [9.289, 5.416, 4.618], [9.851, 1.104, 1.582], [9.085, 6.781, 1.759], [2.501, 4.743, 0.178], [4.346, 6.012, 6.302], [9.679, 8.361, 6.002], [1.92, 0.291, 10.293], [4.07, 2.909, 1.506], [6.995, 7.132, 6.045], [7.329, 8.694, 3.469], [9.769, 4.096, 0.617], [5.046, 3.281, 6.512], [3.231, 1.506, 8.205], [1.292, 6.016, 2.237], [5.724, 0.228, 6.991], [0.863, 2.799, 8.075], [6.505, 4.694, 4.237], [4.727, 8.845, 4.245]], "B": [[3.261, 7.047, 3.891], [4.758, 9.715, 9.636], [0.258, 8.404, 8.859], [5.981, 4.915, 1.527], [1.147, 8.525, 0.904], [9.716, 10.265, 4.308], [7.204, 2.034, 7.609], [9.613, 4.492, 8.188], [3.077, 4.595, 7.884]], "O": [[1.365, 4.019, 4.894], [1.254, 1.272, 1.265], [6.947, 3.137, 6.744], [8.723, 9.211, 4.433], [7.122, 7.431, 9.541], [4.501, 4.545, 7.635], [0.422, 7.53, 1.477], [2.703, 6.283, 1.081], [5.806, 3.545, 1.266], [9.223, 1.297, 4.55], [0.281, 4.444, 7.28], [4.49, 8.263, 10.071], [10.014, 7.272, 9.105], [0.25, 1.876, 6.676], [2.113, 9.308, 1.461], [6.29, 7.916, 4.665], [4.892, 1.719, 7.542], [5.359, 5.909, 0.954], [7.331, 1.917, 8.924], [4.035, 1.249, 2.026], [9.872, 5.763, 2.995], [9.979, 3.558, 9.239], [5.592, 6.955, 7.157], [9.064, 2.851, 1.679], [9.047, 0.346, 0.265], [7.375, 0.933, 6.707], [3.11, 9.906, 3.94], [8.496, 5.17, 8.135], [5.124, 4.784, 5.247], [8.228, 7.969, 6.845], [2.531, 5.307, 8.93], [3.464, 3.934, 2.761], [2.115, 6.382, 3.753], [6.894, 2.931, 3.999], [5.877, 9.627, 3.024], [0.988, 9.015, 9.923], [3.257, 3.184, 0.04], [0.319, 9.022, 7.636], [9.216, 3.674, 5.015], [2.707, 5.523, 6.654], [5.392, 9.466, 8.303], [2.566, 3.179, 7.756], [1.742, 1.742, 4.064], [6.959, 4.985, 2.539], [7.889, 7.879, 2.107], [10.28, 6.602, 5.584], [7.633, 5.748, 5.076], [1.393, 1.196, 8.814], [3.801, 7.361, 5.129], [0.989, 4.584, 1.147], [5.802, 10.285, 0.121], [3.991, 2.453, 5.234], [7.017, 1.344, 1.647], [3.571, 0.207, 9.537], [2.65, 0.48, 6.771], [4.075, 7.609, 2.889], [0.011, 0.018, 2.985], [4.977, 10.126, 5.529], [0.303, 9.818, 5.391], [8.818, 5.584, 0.468]]}}, "structure_relaxed_by_dft": {"cubic_cell_side_angstrom": 10.333, "positions_angstrom": {"Al": [[3.445, 0.722, 5.211], [1.164, 5.389, 5.987], [5.511, 0.414, 1.83], [1.923, 0.319, 2.8], [4.17, 7.168, 1.154], [7.292, 2.955, 2.233], [7.943, 2.327, 5.301], [8.454, 6.487, 9.235], [0.918, 0.238, 6.946], [0.28, 2.512, 4.958], [7.422, 0.798, 10.286], [5.694, 7.736, 8.736], [2.807, 3.251, 4.153], [9.267, 5.408, 4.615], [9.839, 1.094, 1.585], [9.059, 6.768, 1.757], [2.491, 4.735, 0.196], [4.342, 6.009, 6.303], [9.678, 8.349, 5.992], [1.911, 0.286, 10.269], [4.067, 2.89, 1.487], [6.995, 7.124, 6.05], [7.312, 8.678, 3.468], [9.747, 4.086, 0.612], [5.047, 3.285, 6.505], [3.23, 1.513, 8.19], [1.276, 6.005, 2.246], [5.729, 0.226, 6.974], [0.855, 2.805, 8.058], [6.489, 4.693, 4.227], [4.717, 8.83, 4.25]], "B": [[3.256, 7.032, 3.896], [4.75, 9.708, 9.617], [0.267, 8.376, 8.842], [5.962, 4.9, 1.501], [1.153, 8.498, 0.907], [9.711, 10.243, 4.295], [7.191, 2.047, 7.606], [9.588, 4.494, 8.16], [3.076, 4.596, 7.886]], "O": [[1.367, 4.013, 4.878], [1.257, 1.269, 1.26], [6.936, 3.148, 6.735], [8.712, 9.188, 4.421], [7.118, 7.438, 9.535], [4.505, 4.547, 7.635], [0.412, 7.515, 1.485], [2.682, 6.282, 1.09], [5.798, 3.522, 1.243], [9.212, 1.298, 4.525], [0.282, 4.451, 7.262], [4.479, 8.253, 10.058], [10.005, 7.24, 9.087], [0.24, 1.88, 6.661], [2.12, 9.288, 1.458], [6.283, 7.904, 4.673], [4.898, 1.72, 7.533], [5.327, 5.889, 0.927], [7.326, 1.914, 8.92], [4.019, 1.236, 2.022], [9.846, 5.754, 2.994], [9.959, 3.559, 9.221], [5.591, 6.943, 7.157], [9.047, 2.841, 1.674], [9.044, 0.333, 0.26], [7.366, 0.946, 6.687], [3.104, 9.877, 3.936], [8.46, 5.163, 8.109], [5.107, 4.788, 5.235], [8.225, 7.97, 6.845], [2.526, 5.305, 8.935], [3.476, 3.926, 2.742], [2.107, 6.363, 3.761], [6.875, 2.928, 3.994], [5.863, 9.607, 3.029], [0.999, 8.986, 9.903], [3.238, 3.17, 0.032], [0.324, 9.0, 7.622], [9.201, 3.669, 5.005], [2.703, 5.532, 6.656], [5.393, 9.452, 8.287], [2.561, 3.177, 7.739], [1.757, 1.736, 4.059], [6.936, 4.974, 2.525], [7.862, 7.865, 2.103], [10.264, 6.593, 5.573], [7.617, 5.743, 5.071], [1.382, 1.192, 8.787], [3.794, 7.361, 5.135], [0.981, 4.565, 1.161], [5.788, 10.283, 0.121], [3.99, 2.455, 5.225], [7.012, 1.326, 1.662], [3.558, 0.212, 9.514], [2.646, 0.488, 6.758], [4.073, 7.59, 2.891], [0.03, 0.007, 2.976], [4.964, 10.117, 5.521], [0.308, 9.811, 5.39], [8.798, 5.573, 0.461]]}}, "run_times": ["melt and quench on the learned potential PET-MAD-S 1.6 (with VASP's single points, to correct its pressure), 4 runs (100 atoms): 2,738 to 7,703 s each on 4 vCPUs (AMD EPYC, Intel Xeon).", "r²SCAN+rVV10 relaxation in VASP, 6 runs (100 atoms): 159 to 470 s each on 16 vCPUs (AMD EPYC, Intel Xeon).", "r²SCAN response to a field in VASP, 4 runs (100 atoms): 382 to 1,039 s each on 16 vCPUs (AMD EPYC, Intel Xeon).", "r²SCAN+rVV10 force constants in VASP, 4 runs (100 atoms): 340 to 530 s each on 16 vCPUs (AMD EPYC, Intel Xeon).", "r²SCAN+rVV10 elastic constants in VASP, 6 runs (100 atoms): 475 to 776 s each on 16 vCPUs (AMD EPYC, Intel Xeon).", "HSE06 levels in VASP, 4 runs (100 atoms): 84 to 142 s each on 16 vCPUs (AMD EPYC, Intel Xeon).", "r²SCAN optical spectrum in VASP, 4 runs (100 atoms): 263 to 545 s each on 16 vCPUs (AMD EPYC, Intel Xeon).", "melt and quench on the learned potential PET-MAD-S 1.6, 2 runs (100 atoms): 7,565 to 7,659 s each on 4 vCPUs (AMD EPYC)."]}